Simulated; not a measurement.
{"formula": "C13H17NO3SSe2", "space_group": "P-1", "property": "effective masses", "method": {"name": "r²SCAN+rVV10 without spin–orbit coupling or phonons, as the bare bands' conductivity masses, averaged over each edge's carriers at 300 K", "program": "The DFT code and BoltzTraP2 26.3.1"}, "notes": ["A carrier's mass is the harmonic mean over directions.", "The distance to the next band is the least at one k-point, among the states within 0.1 eV of the edge.", "A density-of-states mass gives the effective density of states at 300 K, and can lie under the conductivity mass where a band isn't parabolic.", "Values are capped at 50 mₑ. A heavier mass is only rough, and the interpolation's noise can make it far too light.", "Coordinates of k are in the reciprocal axes of the conventional cell."], "caution": "Some of these results are doubtful; see the notes after them.", "values": {"electron_mass_mₑ": 1.2, "electron_masses_by_direction_mₑ": {"along a": 0.39, "at 9° from c": "over 50", "at 3° from the normal to the ac plane": "over 50"}, "electron_density_of_states_mass_mₑ": 4.9, "effective_density_of_conduction_states_at_300_K_per_cm3": 2.8e+20, "conduction_bottom_at": "zone-boundary point k = (0.5, 0, −0.5)", "distance_to_the_next_conduction_band_eV": 0.01, "hole_mass_mₑ": "over 50", "hole_masses_by_direction_mₑ": {"at 14° from a": 36, "at 17° from the normal to the ab plane": 47, "normal to the ac plane": "over 50"}, "hole_density_of_states_mass_mₑ": 15, "effective_density_of_valence_states_at_300_K_per_cm3": 1.4e+21, "valence_top_at": "zone-boundary point k = (0, 0.5, −0.5)", "distance_to_the_next_valence_band_eV": 0.16}, "structure": {"cell": {"a": 6.242, "b": 10.452, "c": 11.464, "alpha": 99.47, "beta": 97.97, "gamma": 97.19}, "sites": [["C", "2i", 0.0072, 0.407, 0.3557], ["C", "2i", 0.0281, 0.2298, 0.9671], ["C", "2i", 0.0364, 0.2355, 0.4734], ["C", "2i", 0.0797, 0.7849, 0.1635], ["C", "2i", 0.134, 0.8099, 0.9527], ["C", "2i", 0.1313, 0.3434, 0.4307], ["C", "2i", 0.1892, 0.8046, 0.558], ["C", "2i", 0.2166, 0.6374, 0.6773], ["C", "2i", 0.1761, 0.1635, 0.5484], ["C", "2i", 0.2681, 0.7062, 0.1724], ["C", "2i", 0.3163, 0.7422, 0.6337], ["C", "2i", 0.3416, 0.7464, 0.9685], ["C", "2i", 0.4372, 0.7572, 0.1011], ["H", "2i", 0.0413, 0.2439, 0.7819], ["H", "2i", 0.0538, 0.7859, 0.8592], ["H", "2i", 0.0831, 0.4898, 0.3225], ["H", "2i", 0.0778, 0.0952, 0.5894], ["H", "2i", 0.1582, 0.1681, 0.9725], ["H", "2i", 0.1814, 0.9163, 0.9738], ["H", "2i", 0.1785, 0.5471, 0.9294], ["H", "2i", 0.2053, 0.6028, 0.1344], ["H", "2i", 0.266, 0.8865, 0.5237], ["H", "2i", 0.2209, 0.3745, 0.0787], ["H", "2i", 0.273, 0.1063, 0.4929], ["H", "2i", 0.3056, 0.3775, 0.4564], ["H", "2i", 0.2898, 0.2313, 0.6189], ["H", "2i", 0.3417, 0.7114, 0.2654], ["H", "2i", 0.4912, 0.7739, 0.659], ["H", "2i", 0.4641, 0.7962, 0.9249], ["H", "2i", 0.4205, 0.2934, 0.8904], ["O", "2i", 0.1216, 0.3654, 0.003], ["O", "2i", 0.3002, 0.4225, 0.7486], ["O", "2i", 0.4035, 0.3848, 0.2153], ["N", "2i", 0.3076, 0.6065, 0.9118], ["Se", "2i", 0.1983, 0.9706, 0.233], ["Se", "2i", 0.4536, 0.0574, 0.8233], ["S", "2i", 0.3687, 0.5621, 0.78]], "relaxed_in": "r²SCAN+rVV10", "starting_structure": "a measured one from the Crystallography Open Database"}, "ground_state": {"method": "r²SCAN+rVV10", "program": "dft", "energy_above_hull_meV_per_atom": 180, "magnetic_order": "none"}, "notes_on_the_results": {"notes": ["Electrons, whose edge lies at the zone-boundary point k = (0.5, 0, −0.5): 0.39 mₑ along a, 200 at 9° from c and 340 at 3° from the normal to the ac plane, with a harmonic mean of 1.17. Their density-of-states mass, with all bands and valleys, is 4.95 mₑ. At the edge's own wavevector, the next band lies 0.04 eV higher. Among the states within 0.1 eV of the edge, that vertical distance falls to about 0.01 eV.", "Holes, whose edge lies at the zone-boundary point k = (0, 0.5, −0.5): 36.2 mₑ at 14° from a, 46.8 at 17° from the normal to the ab plane and 650 normal to the ac plane, with a harmonic mean of 59. Their density-of-states mass, with all bands and valleys, is 14.9 mₑ. At the edge's own wavevector, the next band lies 0.29 eV lower. Among the states within 0.1 eV of the edge, that vertical distance falls to about 0.16 eV.", "The remaining notes are on the crystal's structure and ground state.", "Its volume ends 6% smaller than in the measured structure from which it began. The calculation leaves out thermal and zero-point expansion.", "In our tests on crystals of molecules, so narrow a gap in r²SCAN+rVV10 was typically 25 to 40% narrower than HSE06's, which may itself be too narrow."], "on_the_method": {"known_error": "We have no test on crystals of molecules or on bands as narrow as its holes', whose masses depend strongly on the functional, and whose real carriers often hop as small polarons."}}, "run_times": {"this_property": ["r²SCAN+rVV10 single point with band energies, 7 runs (74 atoms, 16 k-points): from 23 s (bands at 38 k-points) to 3.9 min (bands at 320 k-points) on 16 vCPUs (Intel Xeon), summing to 14 min.", "BoltzTraP2, band interpolation and Boltzmann transport (74 atoms, 4 bands, 719 irreducible k-points): 24 s on 4 vCPUs (AMD EPYC).", "Together these used 3.6 vCPU-hours."]}}